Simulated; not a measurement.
{"formula": "KMgF3", "space_group": "Pm-3m", "property": "electronic permittivity and Born charges", "method": {"name": "HSE06 perturbation theory, with the ions held, on the structure from r²SCAN", "program": "dft", "known_error": "In our tests of HSE06 on 19 crystals without moments, the electronic permittivity was typically 2% from the measured one, and at worst 35% too low."}, "notes": ["The indices and the reflectance, at normal incidence, hold well below the gap and above the vibrations, and the polarisability is by Clausius and Mossotti's relation.", "Tensors have x along a and y in the plane of a and b, and a Born tensor is that of the atom at its site's listed position, with a row for each direction of the field.", "The structure's stability wasn't tested in HSE06.", "The remaining notes are on the crystal's structure and ground state.", "The gap of a halide in r²SCAN is typically 25 to 35% too narrow, by our tests."], "structure": {"cell": {"a": 3.981}, "sites": [["K", "1a", 0, 0, 0], ["Mg", "1b", 0.5, 0.5, 0.5], ["F", "3c", 0, 0.5, 0.5]], "relaxed_in": "r²SCAN", "starting_structure": "a measured one from the Crystallography Open Database"}, "values": {"electronic_permittivity": 1.99, "refractive_index": 1.41, "principal_refractive_indices": [1.411, 1.411, 1.411], "birefringence": 0.0, "reflectance_below_the_gap": 0.029, "electronic_polarisability_Å3_per_formula_unit": 3.74, "electronic_permittivity_tensor": [[1.99, 0, 0], [0, 1.99, 0], [0, 0, 1.99]], "born_charges_e": [{"site": "K", "mean": 1.18}, {"site": "Mg", "mean": 2.02}, {"site": "F", "mean": -1.07, "tensor": [[-1.27, 0, 0], [0, -0.97, 0], [0, 0, -0.97]]}]}, "measured": ["The measured refractive index is 1.404, on a powder (Swanson et al., NBS Monograph 25, Section 6, 1968).", "An index that is measured with visible or near-infrared light lies above its long-wavelength limit, and the more so the nearer the light is to the gap.", "Measured: electronic permittivity 2.04 (cubic perovskite).", "Measured: electronic permittivity 1.85 (single crystal, infrared reflectivity at room temperature).", "Measured: refractive index 1.404 (at 632.8 nm)."], "ground_state": {"method": "r²SCAN", "program": "dft", "energy_above_hull_meV_per_atom": 0, "magnetic_order": "none"}, "run_times": {"this_property": ["HSE06 single point (5 atoms, 54 k-points): 6 s on 16 vCPUs (AMD EPYC).", "HSE06 DFPT permittivity and Born charges with their ground state (5 atoms, 54 k-points, further k-points of its own for the field's response): 9 s on 16 vCPUs (AMD EPYC).", "Together these used 4.0 vCPU-minutes."]}}